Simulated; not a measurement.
{"material": "amorphous Al₆₇Hf₃₃ oxide", "nominal_atomic_percent": {"Al": 25.14, "Hf": 12.38, "O": 62.48}, "how_its_cells_were_made": "The learned potential PET-MAD-S 1.6 cooled 6 melts of about 100 atoms (starting temperature 3900 to 4400 K) at 87 to 97 K/ps, with its pressure corrected to DFT's, to 45% of their starting temperature, and then to 300 K in a few ps. VASP, in r²SCAN+rVV10 without spin, then relaxed each glass's atoms and volume at 0 K. Springs kept the hot anions from pairing. So fast a quench leaves more disorder than a real glass has, and the composition may really crystallise or unmix.", "cells": 6, "density": {"method": "The volume that VASP's r²SCAN+rVV10 gave after the learned potential's quench.", "known_error": "It was 4% from the measured density (root mean square) in 45 oxide glasses and dense films.", "g_per_cm3": 5.68}, "thermal_conductivity": {"method": "Calculated by the harmonic theory of Allen and Feldman, in r²SCAN+rVV10 without spin, by our plane-wave PAW DFT code. That relaxed each cell's atoms again at its volume, to 0.003 eV/Å, and found its force constants by perturbation theory, at 500 eV and Γ. They were interpolated to 4×4×4 wavevectors, with the long-ranged forces of the Born charges. A mode's diffusivity sums its couplings to the others by the heat flux, and we gave that sum's delta function a Gaussian's standard deviation of 1.3 to 1.5 meV, which is four spacings of the lower half of the modes. The modes have Bose–Einstein statistics, and the structure is frozen at every temperature. Anharmonicity, the long free paths of sound waves, any electrons' heat and a film's interfaces are left out.", "known_error": "It usually reads low, and it failed its check on films. For about 55 bulk oxide glasses at room temperature, it gave a median 0.8 of the measured value, and 0.65 to 1.1 for eight in ten. About a quarter of those were measured as diffusivities, which we multiplied by our own heat capacities. For 19 oxide and nitride films the median was 0.8 too, but that range was 0.5 to 1.6, and it predicted the changes between one laboratory's films no better than assuming none. In–Zn and In–Ga–Zn oxides read 0.45 to 0.75, and no oxide of Hf or Zr could be checked. Other temperatures are nearly unchecked, and the cold values can be much lower still, as Si₃N₄'s was at 100 K.", "numerical_tests": "In tests on three to fourteen oxide cells each, other k-points, a higher cutoff or HSE06 moved the value at 300 K by under 2%. Twice the atoms moved Al₂O₃'s by 2%, and SiO₂'s by −1 ± 8%. VASP's force constants, with our own sum, agreed within 3% in two cells.", "at_300_k_w_per_m_k": 0.985, "its_standard_error_over_the_cells": 0.03, "by_cell_at_300_k_w_per_m_k": {"1": 1.06, "2": 1.11, "3": 0.946, "4": 0.927, "5": 0.928, "6": 0.946}, "thermal_diffusivity_at_300_k_mm2_per_s": 0.396, "by_temperature_w_per_m_k": {"100 K": 0.382, "150 K": 0.591, "200 K": 0.76, "250 K": 0.889, "300 K": 0.985, "400 K": 1.11, "500 K": 1.18, "600 K": 1.23}}, "minimum_thermal_conductivity": {"method": "Cahill and Pohl's formula, for comparison, with the speeds of sound from Voigt's averages of VASP's r²SCAN+rVV10 elastic constants. For those a learned potential proposed how the ions follow a strain.", "known_error": "For about 75 oxides and nitrides, the value at 300 K was a median 1.0 times the measured one, and 0.7 to 1.6 for eight in ten. Such cells' Young's moduli average about a fifth under the measured ones, so the speeds are probably a tenth low.", "longitudinal_and_transverse_speeds_km_per_s": [5.92, 3.29], "at_300_k_w_per_m_k": 1.2, "at_high_temperature_w_per_m_k": 1.4}, "thermodynamics": {"method": "Our harmonic sums over the same r²SCAN+rVV10 modes of our DFT code, at constant volume.", "known_error": "They weren't checked against measurements. They leave out anharmonicity, expansion, the glass transition and the configurational entropy.", "heat_capacity_j_per_g_k": {"100 K": 0.147, "150 K": 0.241, "200 K": 0.322, "250 K": 0.388, "300 K": 0.438, "400 K": 0.506, "500 K": 0.547, "600 K": 0.572}, "vibrational_entropy_at_300_k_j_per_k_and_mole_of_atoms": 15.7, "zero_point_energy_mev_per_atom": 82.6}, "vibrations": {"method": "Our sums over the same harmonic r²SCAN+rVV10 modes and Allen–Feldman diffusivities of our DFT code, with the cells pooled. A participation ratio is 1 where all atoms share a mode's energy equally.", "known_error": "They weren't checked against measurements. In four cells of various glasses, VASP's wavenumbers agreed within about 5 cm⁻¹ (root mean square). So small a cell describes the lowest band poorly, and overstates a localised mode's participation ratio.", "columns": ["per cent of the modes", "their mean diffusivity in mm²/s", "per cent of the conductivity at 300 K", "their mean participation ratio at Γ", "per cent of the infrared intensity at Γ, by the Born charges of every cell"], "by_wavenumber_per_cm": {"0 to 100": [5.5, 0.641, 13.0, 0.15, 0.5], "100 to 200": [12.8, 0.4, 18.0, 0.28, 3.0], "200 to 300": [14.4, 0.412, 19.4, 0.44, 7.8], "300 to 400": [13.9, 0.414, 17.0, 0.44, 12.3], "400 to 500": [13.5, 0.382, 13.2, 0.41, 16.6], "500 to 600": [12.1, 0.342, 9.0, 0.37, 19.8], "600 to 700": [10.0, 0.283, 4.9, 0.33, 16.3], "700 to 800": [8.5, 0.274, 3.3, 0.26, 13.0], "800 to 900": [6.8, 0.252, 1.9, 0.19, 8.0], "900 to 1000": [2.3, 0.171, 0.3, 0.09, 2.5], "1000 to 1100": [0.2, 0.051, 0.0, 0.02, 0.3]}}, "dielectric_response": {"method": "Perturbation theory in r²SCAN+rVV10 by our DFT code, on a shifted 2×2×2 mesh, with the ions' part from the harmonic modes at Γ. One soft mode can dominate that part in a cell, so these are medians over every cell.", "known_error": "These weren't themselves checked against measurements. In 356 oxide cells both constants were a median 2% above those of a method in VASP, whose static constant erred by about 25% against measured oxides. That one was 1.6 to 1.8 times too high for five of nine films with much La or Zr, and only 0.4 to 0.6 of the four highest measured constants, those of Nb₂O₅, SrTa₂O₆, LaLuO₃ and a bismuth borate.", "electronic_dielectric_constant": 3.33, "static_dielectric_constant": 12.4, "mean_born_charges_e": {"Al": 2.87, "Hf": 4.62, "O": -2.08}}, "run_times": ["r²SCAN+rVV10 relaxation, perturbation theory with a field and Allen–Feldman sums in our DFT code, 6 runs (96 to 104 atoms): 393 to 596 s each on 16 vCPUs (AMD EPYC)."]}